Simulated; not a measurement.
{"material": "amorphous In₆₅Ge₂₂Zn₁₃ oxide", "nominal_atomic_percent": {"Ge": 8.64, "In": 25.54, "O": 60.71, "Zn": 5.11}, "how_its_cells_were_made": "The learned potential PET-MAD-S 1.6 cooled 6 melts of about 102 atoms (starting temperature 3100 to 4000 K) at 69 to 89 K/ps, with its pressure corrected to DFT's, to 45% of their starting temperature, and then to 300 K in a few ps. VASP, in r²SCAN+rVV10 without spin, then relaxed each glass's atoms and volume at 0 K. Springs kept the hot anions from pairing. So fast a quench leaves more disorder than a real glass has, and the composition may really crystallise or unmix.", "cells": 6, "density": {"method": "The volume that VASP's r²SCAN+rVV10 gave after the learned potential's quench.", "known_error": "It was 4% from the measured density (root mean square) in 45 oxide glasses and dense films.", "g_per_cm3": 6.21}, "thermal_conductivity": {"method": "Calculated by the harmonic theory of Allen and Feldman, in r²SCAN+rVV10 without spin, by our plane-wave PAW DFT code. That relaxed each cell's atoms again at its volume, to 0.003 eV/Å, and found its force constants by perturbation theory, at 500 eV and Γ. They were interpolated to 4×4×4 wavevectors, with the long-ranged forces of the Born charges. A mode's diffusivity sums its couplings to the others by the heat flux, and we gave that sum's delta function a Gaussian's standard deviation of 0.97 to 1 meV, which is four spacings of the lower half of the modes. The modes have Bose–Einstein statistics, and the structure is frozen at every temperature. Anharmonicity, the long free paths of sound waves, any electrons' heat and a film's interfaces are left out.", "known_error": "It usually reads low, and it failed its check on films. For about 55 bulk oxide glasses at room temperature, it gave a median 0.8 of the measured value, and 0.65 to 1.1 for eight in ten. About a quarter of those were measured as diffusivities, which we multiplied by our own heat capacities. For 19 oxide and nitride films the median was 0.8 too, but that range was 0.5 to 1.6, and it predicted the changes between one laboratory's films no better than assuming none. In–Zn and In–Ga–Zn oxides read 0.45 to 0.75, and no oxide of Hf or Zr could be checked. Other temperatures are nearly unchecked, and the cold values can be much lower still, as Si₃N₄'s was at 100 K.", "numerical_tests": "In tests on three to fourteen oxide cells each, other k-points, a higher cutoff or HSE06 moved the value at 300 K by under 2%. Twice the atoms moved Al₂O₃'s by 2%, and SiO₂'s by −1 ± 8%. VASP's force constants, with our own sum, agreed within 3% in two cells.", "at_300_k_w_per_m_k": 0.729, "its_standard_error_over_the_cells": 0.02, "by_cell_at_300_k_w_per_m_k": {"1": 0.691, "2": 0.652, "3": 0.802, "4": 0.778, "5": 0.741, "6": 0.71}, "thermal_diffusivity_at_300_k_mm2_per_s": 0.296, "by_temperature_w_per_m_k": {"100 K": 0.426, "150 K": 0.551, "200 K": 0.634, "250 K": 0.69, "300 K": 0.729, "400 K": 0.775, "500 K": 0.8, "600 K": 0.815}}, "minimum_thermal_conductivity": {"method": "Cahill and Pohl's formula, for comparison, with the speeds of sound from Voigt's averages of VASP's r²SCAN+rVV10 elastic constants. For those a learned potential proposed how the ions follow a strain.", "known_error": "For about 75 oxides and nitrides, the value at 300 K was a median 1.0 times the measured one, and 0.7 to 1.6 for eight in ten. Such cells' Young's moduli average about a fifth under the measured ones, so the speeds are probably a tenth low.", "longitudinal_and_transverse_speeds_km_per_s": [4.98, 2.49], "at_300_k_w_per_m_k": 0.9, "at_high_temperature_w_per_m_k": 1.0}, "thermodynamics": {"method": "Our harmonic sums over the same r²SCAN+rVV10 modes of our DFT code, at constant volume.", "known_error": "They weren't checked against measurements. They leave out anharmonicity, expansion, the glass transition and the configurational entropy.", "heat_capacity_j_per_g_k": {"100 K": 0.179, "150 K": 0.259, "200 K": 0.319, "250 K": 0.364, "300 K": 0.396, "400 K": 0.438, "500 K": 0.461, "600 K": 0.476}, "vibrational_entropy_at_300_k_j_per_k_and_mole_of_atoms": 21.6, "zero_point_energy_mev_per_atom": 64.5}, "vibrations": {"method": "Our sums over the same harmonic r²SCAN+rVV10 modes and Allen–Feldman diffusivities of our DFT code, with the cells pooled. A participation ratio is 1 where all atoms share a mode's energy equally.", "known_error": "They weren't checked against measurements. In four cells of various glasses, VASP's wavenumbers agreed within about 5 cm⁻¹ (root mean square). So small a cell describes the lowest band poorly, and overstates a localised mode's participation ratio.", "columns": ["per cent of the modes", "their mean diffusivity in mm²/s", "per cent of the conductivity at 300 K", "their mean participation ratio at Γ", "per cent of the infrared intensity at Γ, by the Born charges of every cell"], "by_wavenumber_per_cm": {"0 to 50": [2.0, 0.8, 6.8, 0.2, 0.2], "50 to 100": [9.4, 0.464, 18.8, 0.28, 1.1], "100 to 150": [11.9, 0.395, 20.0, 0.33, 2.4], "150 to 200": [9.6, 0.353, 14.0, 0.38, 4.5], "200 to 250": [8.9, 0.274, 9.7, 0.39, 5.1], "250 to 300": [7.4, 0.199, 5.6, 0.34, 7.3], "300 to 350": [6.6, 0.194, 4.6, 0.3, 8.9], "350 to 400": [5.8, 0.2, 4.0, 0.27, 10.4], "400 to 450": [6.2, 0.223, 4.3, 0.26, 13.8], "450 to 500": [6.1, 0.234, 4.1, 0.23, 11.5], "500 to 550": [5.8, 0.217, 3.3, 0.22, 8.0], "550 to 600": [4.9, 0.186, 2.2, 0.17, 5.8], "600 to 650": [4.0, 0.125, 1.1, 0.12, 4.7], "650 to 700": [3.6, 0.105, 0.7, 0.1, 4.8], "700 to 750": [3.3, 0.088, 0.5, 0.09, 4.7], "750 to 800": [2.4, 0.074, 0.3, 0.07, 3.0], "800 to 850": [1.5, 0.042, 0.1, 0.04, 2.4], "850 to 900": [0.5, 0.02, 0.0, 0.03, 0.7], "900 to 950": [0.2, 0.018, 0.0, 0.02, 0.5]}}, "dielectric_response": {"method": "Perturbation theory in r²SCAN+rVV10 by our DFT code, on a shifted 2×2×2 mesh, with the ions' part from the harmonic modes at Γ. One soft mode can dominate that part in a cell, so these are medians over every cell.", "known_error": "These weren't themselves checked against measurements. In 356 oxide cells both constants were a median 2% above those of a method in VASP, whose static constant erred by about 25% against measured oxides. That one was 1.6 to 1.8 times too high for five of nine films with much La or Zr, and only 0.4 to 0.6 of the four highest measured constants, those of Nb₂O₅, SrTa₂O₆, LaLuO₃ and a bismuth borate.", "electronic_dielectric_constant": 4.13, "static_dielectric_constant": 13.6, "mean_born_charges_e": {"Ge": 3.46, "In": 3.27, "O": -2.05, "Zn": 2.17}}, "run_times": ["r²SCAN+rVV10 relaxation, perturbation theory with a field and Allen–Feldman sums in our DFT code, 6 runs (101 to 102 atoms): 506 to 896 s each on 16 vCPUs (AMD EPYC)."]}